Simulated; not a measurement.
{"formula": "Fe2RhAu", "space_group": "I4/mmm", "property": "band gap", "method": {"name": "HSE06, without phonons or spin–orbit coupling", "program": "dft", "known_error": "In our tests HSE06 closed several narrow gaps, of up to 0.3 eV, and an optical one of 0.75 eV. A zero can also be false where the real crystal has a lower symmetry."}, "notes": ["The remaining notes are on the crystal's structure and ground state.", "r²SCAN puts the magnetic metals Cr, Fe and Co too low in energy beside many of their compounds, so one that has been made can seem unstable, most of all where that element is among its competing phases.", "The magnetic orders were compared without spin–orbit coupling, which is strong on Rh, and can change which is lowest.", "r²SCAN can give a metal moments that are too large, or that the real one lacks, and can choose the wrong order."], "structure": {"cell": {"a": 3.884, "c": 7.434}, "sites": [["Fe", "4d", 0, 0.5, 0.25], ["Rh", "2a", 0, 0, 0], ["Au", "2b", 0, 0, 0.5]], "relaxed_in": "r²SCAN", "starting_structure": "a calculated one from the Alexandria database"}, "values": {"band_gap_eV": 0.0}, "ground_state": {"method": "r²SCAN", "program": "dft", "energy_above_hull_meV_per_atom": 94, "band_gap_eV": 0.0, "band_gap_with_spin_orbit_eV": 0.0, "magnetic_order": "ferromagnetic"}, "notes_on_the_results": {"notes": ["Neither spin has a gap at the Fermi level in HSE06."]}, "run_times": {"this_property": ["HSE06 single point with band energies (4 atoms, 245 k-points, bands at 12 k-points, spin-polarised): 16 s on 16 vCPUs (AMD EPYC).", "HSE06 single point (4 atoms, 245 k-points, spin-polarised): 16 s on 16 vCPUs (AMD EPYC).", "Together these used 8.5 vCPU-minutes."]}}